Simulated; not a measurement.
{"formula": "EuZrP2", "space_group": "R-3m", "property": "band gap", "method": {"name": "HSE06, without phonons or spin–orbit coupling", "program": "dft", "known_error": "In our tests HSE06 closed several narrow gaps, of up to 0.3 eV, and an optical one of 0.75 eV. A zero can also be false where the real crystal has a lower symmetry."}, "notes": ["The run keeps the crystal's symmetry, so it could miss a gap that needs orbitals or charges to order.", "The remaining notes are on the crystal's structure and ground state.", "r²SCAN can make the volume of a compound of divalent Eu 5% too small.", "r²SCAN can choose the wrong magnetic order in a metal."], "caution": "The crystal's structure or ground state is in some doubt; see the notes after the results.", "structure": {"cell": {"a": 3.894, "c": 19.824}, "sites": [["Eu", "3a", 0, 0, 0], ["Zr", "3b", 0, 0, 0.5], ["P", "6c", 0, 0, 0.2411]], "relaxed_in": "r²SCAN", "starting_structure": "a calculated one from the Alexandria database"}, "values": {"band_gap_eV": 0.0}, "ground_state": {"method": "r²SCAN", "program": "dft", "energy_above_hull_meV_per_atom": 0, "band_gap_eV": 0.0, "magnetic_order": "antiferromagnetic"}, "notes_on_the_results": {"notes": ["The remaining notes are on the crystal's structure and ground state.", "r²SCAN puts europium's filled 4f states too high, which often closes a gap. In that functional the crystal's electrons nearly fill whole bands, so the real one may well be a semiconductor."]}, "run_times": {"this_property": ["HSE06 single point with band energies, 2 runs (8 atoms, 100 k-points, bands at 7 k-points, spin-polarised): 69 to 80 s each on 16 vCPUs (Intel Xeon).", "PBEsol+U single point, 2 runs (8 atoms, 16 k-points, spin-polarised): 7 s each on 4 vCPUs (Intel Xeon).", "PBEsol+U search for the lowest filling of the orbitals (8 atoms, 16 k-points, spin-polarised, light settings): 10 s on 4 vCPUs (Intel Xeon).", "Together these used 41 vCPU-minutes."]}}